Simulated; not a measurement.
{"formula": "CaZn2BiSb", "space_group": "P3m1", "property": "Bader charges", "method": {"name": "r²SCAN+rVV10, with Bader's analysis of the density", "program": "our DFT code", "known_error": "In our tests on over 100 crystals, our DFT code's and VASP's mean charges of an element differed by 0.01 e in the median, and by about 0.3 e at most, in perchlorates, where our DFT code's match a calculation with all the electrons."}, "notes": ["A Bader charge is not an oxidation state: in a salt it's usually smaller, and in an alloy it also counts how the atoms share the space.", "Our own script averages the atoms' charges, and gives any maximum of the density on a bond between two like atoms of a non-metal or metalloid to those atoms.", "Electrons between the atoms, as in an electride, count as an atom's unless the density has a maximum there.", "The values leave out spin–orbit coupling."], "values": {"mean_charges_e": {"Ca": 1.41, "Zn": 0.36, "Bi": -1.03, "Sb": -1.1}, "mean_basin_volumes_Å3": {"Ca": 15.2, "Zn": 18.0, "Bi": 40.0, "Sb": 38.7}}, "structure": {"cell": {"a": 4.481, "c": 7.468}, "sites": [["Ca", "1a", 0, 0, 0], ["Zn", "1b", "1/3", "2/3", 0.3602], ["Zn", "1c", "2/3", "1/3", 0.62], ["Bi", "1b", "1/3", "2/3", 0.7413], ["Sb", "1c", "2/3", "1/3", 0.2523]], "relaxed_in": "r²SCAN+rVV10", "starting_structure": "a calculated one from the Open Quantum Materials Database"}, "ground_state": {"method": "r²SCAN+rVV10", "program": "our DFT code", "energy_above_hull_meV_per_atom": 42, "magnetic_order": "none"}, "run_times": {"this_property": ["Our DFT code, r²SCAN+rVV10 single point with Bader charges (5 atoms, 847 k-points): 28 s on 4 vCPUs (AMD EPYC)."]}}